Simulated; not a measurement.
{"step": "SiBr2* → SiBr* + Br*", "face": "TiSi(210)", "about": "Part of a network of reactions for the thermal atomic layer deposition of TiSi on itself. The slab was cut from the crystal at rev-vdW-DF2's lattice (a = 6.520, b = 3.632, c = 4.994 Å), and is 8.2 Å thick, with its lowest 56% of atoms held and Si outermost. In rev-vdW-DF2 it had the lowest surface energy of 38 endings of 9 low-index faces that aren't polar, each in its smallest cell, at chemical potentials midway between those of the film's equilibria with its two neighbouring solids. In rev-vdW-DF2's tests of this slab with Cl, CO and an adatom, a finer k-mesh than the energies' moved an energy of adsorption by up to 0.005 eV (0.3%), a wider cell (where the site was the same) by 0.006 eV (0.4%), and more held layers by 0.03 eV (1.6%), where the percentages are of those energies' mean size.", "method": "Plane-wave PAW DFT in our DFT code. rev-vdW-DF2 made the structures and vibrations, from starts that learned potentials proposed, and r²SCAN+rVV10, optB88-vdW and RPBE are single points on those structures. optB88-vdW is close kin to rev-vdW-DF2, so their agreement shows little, and RPBE has no dispersion, so it binds large fragments too weakly. A star marks what is adsorbed. Each fragment is alone in its cell on a clean face, where a film that grows is crowded and rough. Energies are electronic, with no zero-point energy unless they say so. The slab is Ti32Si32, with its lowest 36 atoms held, in a cell of 0.97 nm² by 25 Å, with a dipole correction. Its k-mesh is 2×2 shifted for structures and 3×3 shifted for energies, which are extrapolated from a Gaussian smearing of 0.2 eV. Each energy had a search for lower electronic states. rev-vdW-DF2's also tested for a magnet, and the other methods have spin only where it found one. Wavenumbers are with the slab held still, so by the reduced mass the stretch of a bond to one of its atoms is too low, by up to about half where that atom is much the lighter. Reactants and products are each at their lowest found, and apart, from runs that aren't among those timed here. Free molecules and solids were relaxed in rev-vdW-DF2 too, in cells and meshes of their own, and each method has one cutoff for them and the slab. Atoms count as bonded within 1.22 times the sum of their covalent radii plus 0.1 Å, and hollows of different stacking aren't told apart.", "search": "The learned potential PET-MAD began 18 scans and 40 guesses with the bonds half made, and refined the lowest, which it also tried at 24 other places. Another learned potential climbed from 32 copies of the lowest tops. DFT tried 4 of the lowest paths, and a lower one may exist. Moves between sites and conformers are taken to be faster than the step. One calculator jumped between all these structures, which is the likely cause of any warning on its trajectory's energy.", "known_errors": ["Against 15 barriers of small molecules on Ru, Rh, Ir and NiAl, derived from measurements (three are those of functionals that match molecular beams, one of them RPBE), the mean absolute error was 0.41 eV (46% of the mean size) in rev-vdW-DF2, 0.50 (55%) in r²SCAN+rVV10, 0.35 (39%) in optB88-vdW and 0.16 (18%) in RPBE. On average rev-vdW-DF2 put the 7 from the gas 0.56 eV (77%) too low, the 5 splittings on the surface 0.29 eV (31%) too low and the 3 recombinations 0.28 eV (22%) too high. In rev-vdW-DF2, 29 differences between them of over 0.2 eV (0.87 on average) were 58% off, and 86% had the right sign. So rev-vdW-DF2 missed our pass mark (0.2 eV and 25%, with differences under 50% off and 85% right in sign). RPBE met it. Trends between faces are barely tested. No measured case had a halogen, a precursor or a large ligand, or was on Mo or a silicide.", "A random 162 steps were searched again on PET-MAD alone, about three times as hard and from another seed. In rev-vdW-DF2 its top was over 0.1 eV lower (about 14% of a typical barrier) in 24, and that much higher in 11. Only 10 of the lower ones were converged saddles that lead to the products, and those were at most 0.5 eV lower.", "As a test of the program alone, VASP made r²SCAN+rVV10 single points on the same structures for 1099 steps of smaller fragments without spin. Its barriers differed from our DFT code's by a mean 0.004 eV (0.6% of their mean size), and by at most 0.03."], "outcome": "The top is a saddle that was converged on DFT's forces, with a negative curvature along its mode. DFT relaxations from its two sides gave the structures before and after it. Those could stop at 0.05 eV/Å, so either may be a shelf and no true minimum.", "top_above_the_reactants_eV": {"rev-vdW-DF2": 0.13, "r²SCAN+rVV10": 0.19, "optB88-vdW": 0.09, "RPBE": 0.15, "range": "0.10 eV, 71% of their mean size (0.10 eV without RPBE)"}, "top_above_the_free_molecule_eV": {"rev-vdW-DF2": -2.58, "r²SCAN+rVV10": -2.65, "optB88-vdW": -2.55, "RPBE": -1.49, "range": "1.16 eV, 50% of their mean size (0.10 eV without RPBE)", "signs": "agree"}, "reaction_energy_eV": {"rev-vdW-DF2": 0.05, "r²SCAN+rVV10": 0.05, "optB88-vdW": -0.01, "RPBE": -0.04, "range": "0.09 eV, of values near zero (0.06 eV without RPBE)", "signs": "differ, but only by RPBE's"}, "rates": {"about": "By transition-state theory, at kT/h over the highest in free energy of the top and the two sides, with no tunnelling, diffusion or count of equivalent paths. Where two fragments meet, a constant is per site, and is to be multiplied by both coverages. The adsorbate's atoms vibrate harmonically on a rigid slab, with imaginary modes and those under 50 cm⁻¹ raised to that, which understates the entropy of what is loosely bound.", "°C": [200, 300, 400], "forward": {"rev-vdW-DF2_zero_point_change_to_the_top_eV": -0.01, "rev-vdW-DF2_prefactor_over_the_top_at_300_°C_per_s": "5.0e+12", "log10_rate_constant_per_s": {"rev-vdW-DF2": [11.5, 11.7, 11.9], "r²SCAN+rVV10": [10.8, 11.2, 11.4], "optB88-vdW": [11.8, 12.0, 12.1], "RPBE": [11.3, 11.5, 11.7], "range": [1.0, 0.8, 0.7], "range_without_RPBE": [1.0, 0.8, 0.7]}}, "backward": {"rev-vdW-DF2_zero_point_change_to_the_top_eV": -0.01, "rev-vdW-DF2_prefactor_over_the_top_at_300_°C_per_s": "3.8e+12", "log10_rate_constant_per_s": {"rev-vdW-DF2": [11.9, 12.0, 12.1], "r²SCAN+rVV10": [11.3, 11.5, 11.7], "optB88-vdW": [11.6, 11.8, 11.9], "RPBE": [10.7, 11.1, 11.3], "range": [1.2, 0.9, 0.8], "range_without_RPBE": [0.6, 0.5, 0.4]}}, "from_the_gas": {"about": "Of an ideal gas that is trapped at every collision, and then either leaves or takes this step, on 15 sites a nm².", "collisions_per_site_and_s_at_10_Pa": [5900.0, 5400.0, 4900.0], "log10_chance_per_collision": {"rev-vdW-DF2": [0.0, 0.0, 0.0], "r²SCAN+rVV10": [0.0, 0.0, 0.0], "optB88-vdW": [0.0, 0.0, 0.0], "RPBE": [0.0, 0.0, 0.0], "range": [0.0, 0.0, 0.0], "range_without_RPBE": [0.0, 0.0, 0.0]}}}, "in_rev-vdW-DF2": {"apart": {"SiBr2*": "Br to 1 Ti (×2); Si to 1 Si and 1 Ti", "Br*": "Br to 1 Ti", "SiBr*": "Si to 1 Si and 2 Ti; Br to 1 Ti"}, "along_the_path": {"before": {"eV_against_the_top_on_the_structures_mesh": -0.13, "parting_Br1–Si2_Å": 2.44, "bonded": "Br to 1 Ti (×2); Si to 1 Si and 1 Ti"}, "top": {"eV_against_the_top_on_the_structures_mesh": 0.0, "parting_Br1–Si2_Å": 3.13, "bonded": "Br to 1 Ti (×2); Si to 2 Ti"}, "after": {"eV_against_the_top_on_the_structures_mesh": -0.14, "parting_Br1–Si2_Å": 4.35, "bonded": "Br to 1 Ti (×2); Si to 1 Si and 2 Ti"}}, "at_the_top": {"bonds_to_the_slab_Å": {"Br1–Ti(s)": [2.49], "Si2–Ti(s)": [2.48, 3.0], "Br3–Ti(s)": [2.64]}, "own_bonds_Å": {"Si2–Br3": 2.38}, "bader_charge_e": -0.79, "bader_charges_e": {"Br1": -0.55, "Si2": 0.33, "Br3": -0.57}, "work_function_eV": {"clean": 4.59, "with_it": 4.86}, "d_band_centre_of_the_bonded_atoms_when_clean_eV": 1.03, "largest_move_of_a_slab_atom_Å": 0.28, "wavenumbers_cm-1": "75i 40 54 60 85 114 158 173 326", "structure_Å": "Br1 0.00 0.00 2.33; Si2 0.04 3.02 1.50; Br3 -2.09 3.68 2.32; Ti(s) 0.21 -0.17 -0.15; Ti(s) 0.83 2.97 -0.84; Ti(s) -2.05 4.22 -0.26"}}, "notes": ["No barrier was sought between the gas and its adsorbed state."], "run_times": ["a search for a fragment's poses with the learned potential PET-MAD (67 atoms): 271 s on 16 vCPUs (AMD EPYC).", "a search for a step's saddles with the learned potential PET-MAD (67 atoms): 789 s on 16 vCPUs (Intel Xeon).", "rev-vdW-DF2 search for a saddle and its ends in our DFT code, with the learned potential PET-MAD choosing the steps, 2 runs (67 atoms): 431 to 941 s each on 16 vCPUs (Intel Xeon).", "rev-vdW-DF2 relaxation of a slab in our DFT code (64 atoms): 52 s on 16 vCPUs (Intel Xeon).", "rev-vdW-DF2 single point on a slab in our DFT code, with a search for lower electronic states, 3 runs (64 to 67 atoms): 60 to 338 s each on 16 vCPUs (AMD EPYC, Intel Xeon).", "r²SCAN+rVV10 single point on a slab in our DFT code, with a search for lower electronic states, 2 runs (64 to 67 atoms): 193 to 346 s each on 16 vCPUs (Intel Xeon).", "optB88-vdW single point on a slab in our DFT code, with a search for lower electronic states, 2 runs (64 to 67 atoms): 27 to 72 s each on 16 vCPUs (AMD EPYC, Intel Xeon).", "RPBE single point on a slab in our DFT code, with a search for lower electronic states, 2 runs (64 to 67 atoms): 20 to 32 s each on 16 vCPUs (AMD EPYC, Intel Xeon).", "searches for saddles and their ends with a learned potential, and not DFT (67 atoms): 19 s on one shared H100.", "rev-vdW-DF2 force constants of an adsorbate by finite differences in our DFT code (67 atoms): 313 s on 16 vCPUs (Intel Xeon)."]}